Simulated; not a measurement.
{"formula": "CsKAu2Se2", "space_group": "Amm2", "property": "refractive index and optical absorption", "method": {"name": "r²SCAN+rVV10 by independent particles, moved to HSE06's gap, without excitons, local fields, phonons or spin–orbit coupling", "program": "dft", "known_error": "In our tests on 54 crystals with direct gaps over 1.2 eV, it missed the refractive index measured below the gap by 3% on average, while Abbe numbers were about a quarter too high, and absorption near the edge was often only half the measured."}, "notes": ["If p, d or f levels of Au form a band edge, spin–orbit coupling mixes them, which can brighten a weak or forbidden transition, though not one that parity forbids, and can shrink the spread between polarisations.", "The onsets share the error of HSE06's gap. In our tests on 150 semiconductors to which it gave 1 to 4 eV, HSE06 missed the measured gap by 0.3 eV on average, and was up to about 1 eV too narrow in ionic ones.", "Coordinates of k are in the reciprocal axes of the conventional cell.", "The remaining notes are on the crystal's structure and ground state.", "The gap in r²SCAN+rVV10 is typically 20 to 30% too narrow, by our tests."], "caution": "Some of these results are doubtful; see the notes after them.", "structure": {"cell": {"a": 6.64, "b": 6.808, "c": 8.557}, "sites": [["Cs", "2a", 0, 0, 0], ["K", "2b", 0.5, 0, 0.2732], ["Au", "4c", 0.2478, 0, 0.6205], ["Se", "2a", 0, 0, 0.4101], ["Se", "2b", 0.5, 0, 0.8265]], "relaxed_in": "r²SCAN+rVV10", "starting_structure": "a calculated one from the Open Quantum Materials Database"}, "values": {"refractive_index_at_long_wavelengths": 2.22, "electronic_permittivity": 4.95, "refractive_index_at_589_nm": 2.36, "refractive_index_at_589_nm_by_polarisation": {"along a": 2.53, "along b": 2.07, "along c": 2.44}, "birefringence_at_long_wavelengths": 0.381, "birefringence_at_589_nm": 0.461, "abbe_number": null, "onset_of_direct_absorption_at_1_per_μm_eV": 3.24, "onset_above_band_gap_eV": 0.71, "onset_of_direct_absorption_at_10_per_μm_eV": 3.56, "direct_absorption_at_589_nm_per_μm": 0, "efficiency_of_an_ideal_solar_cell_0.5_μm_thick_by_direct_absorption_percent": 2.9}, "ground_state": {"method": "r²SCAN+rVV10", "program": "dft", "energy_above_hull_meV_per_atom": 19, "magnetic_order": "none"}, "notes_on_the_results": {"notes": ["Every transition is moved up by 0.57 eV, which makes the least direct gap 2.91 eV, as in HSE06. The band gap in HSE06 is 2.53 eV, and without phonons nothing is absorbed between the two.", "The transition across r²SCAN+rVV10's least direct gap, at a point near k = (0, 0, 0.18), is weak: its Kane energy 2|p|²/m is 0.13 eV, as a mean over polarisations (0.00 along a, 0.40 along b and 0.00 along c). The first transition at that point whose mean Kane energy is 1 eV or more lies 0.66 eV higher.", "Direct absorption that is under 1 per μm, but can still matter in a thick piece, begins at the least direct gap of 2.91 eV.", "Some polarisation reaches 1 per μm at 2.97 eV, and at 3.27 eV all of them do, a spread of 0.31 eV. By axis, it is first reached at 3.27 eV along a, 2.97 eV along b and 3.13 eV along c. In between, the strongest absorption falls back to 0.91 per μm, at 3.12 eV.", "Up to 10 eV, the mean ε₂, smoothed by 0.1 eV, has peaks of 9.8 at 5.0 eV and 6.7 at 6.2 eV.", "The mean index rises by 0.1162 from 656 to 486 nm, for an Abbe number of 11.7, which doesn't count, since with phonons the crystal would absorb some of that light across its indirect gap.", "Sunlight (AM1.5G) offers 5.8 mA/cm² above the band gap of 2.53 eV, of which a film 500 nm thick on a mirror, with no reflection at its front, absorbs 1.4 by direct transitions. With only the radiative loss of a perfect absorber with that gap, a film's efficiency would be 2.9%. With so indirect a gap a real film also absorbs with a phonon's help, as silicon does, and could be far more efficient.", "Spin–orbit coupling, which is left out, narrows the least direct gap by 0.10 eV, and may move the onsets by as much."]}, "run_times": {"this_property": ["HSE06 single point with band energies (6 atoms, 64 k-points, bands at 4 k-points): 13 s on 16 vCPUs (AMD EPYC).", "r²SCAN+rVV10 single point with independent-particle optics (6 atoms, 96 k-points, 48-point k-mesh for the optics, 79 bands, k·p interpolation between the k-points): 74 s on 4 vCPUs (Intel Xeon).", "r²SCAN+rVV10 single point with independent-particle optics (6 atoms, 96 k-points, 1 k-point for the optics, 13 empty bands): 38 s on 4 vCPUs (Intel Xeon).", "Together these used 11 vCPU-minutes."]}}